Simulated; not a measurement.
{"formula": "Cs2HgPdCl6", "space_group": "I4/mmm", "property": "quasiparticle band gap", "method": {"name": "G₀W₀ from r²SCAN, without phonons or spin–orbit coupling, but for the values that name the coupling", "program": "dft", "known_error": "In our tests on nine compounds of Fe, Co, Ni, Ru or Pt without moments, whose gaps are under 3 eV, G₀W₀ from r²SCAN missed the measured gap by 0.25 eV on average, and was usually too wide."}, "notes": ["For the gap with spin–orbit coupling, each band edge is moved as the coupling moves it in r²SCAN.", "Excitons absorb light below this gap: in our calculations on halides by 0.1 eV in a network with a narrow gap, as in PbI₂, and by 0.5 to 2.3 eV where the gap is wide or the complexes are separate, as in NaCl, LiF and Cs₂TiBr₆.", "The DFT code gives the quasiparticle levels, and our own scripts extrapolate them in plane waves and k-points and interpolate them onto a denser mesh of k-points.", "Coordinates of k are in the reciprocal axes of the conventional cell."], "structure": {"cell": {"a": 7.387, "c": 10.592}, "sites": [["Cs", "4d", 0, 0.5, 0.25], ["Hg", "2a", 0, 0, 0], ["Pd", "2b", 0, 0, 0.5], ["Cl", "4e", 0, 0, 0.2225], ["Cl", "8h", 0.2775, 0.2775, 0]], "relaxed_in": "r²SCAN+rVV10", "starting_structure": "a measured one from the Crystallography Open Database"}, "values": {"band_gap_eV": 2.07, "gap_type": "indirect", "valence_top_at": "near k = (0.03, 0.03, 0.26)", "conduction_bottom_at": "zone-boundary point k = (0.5, 0.5, 0.5)", "least_direct_gap_eV": 2.19, "least_direct_gap_at": "zone-boundary point k = (0.5, 0.5, 0.5)", "numerical_error_eV": 0.08, "quasiparticle_weight_at_valence_top": 0.69, "quasiparticle_weight_at_conduction_bottom": 0.73, "gap_between_the_same_states_in_r²SCAN_eV": 1.12, "gap_between_the_same_states_with_bare_exchange_eV": 8.3, "band_gap_with_spin_orbit_eV": 2.05, "least_direct_gap_with_spin_orbit_eV": 2.18}, "ground_state": {"method": "r²SCAN+rVV10", "program": "dft", "energy_above_hull_meV_per_atom": 0, "band_gap_eV": 1.11, "band_gap_with_spin_orbit_eV": 1.11, "magnetic_order": "none"}, "notes_on_the_results": {"notes": ["G₀W₀ starts from r²SCAN without rVV10, whose gap on this structure is 1.12 eV.", "On 64 k-points, with the screening and the empty bands cut off at 100 eV, G₀W₀'s gap is an unconverged 2.11 eV. Extrapolating the mesh, from 16 and 64 points, changes that by −0.02 eV. Extrapolating the basis, by runs with harder PAW files and cutoffs of up to 260 eV on a coarser mesh, and by a remainder that is fitted to higher cutoffs in small cells, changes it by −0.02 eV. An edge lies between the mesh's points, where the correction is interpolated. The numerical error is about ±0.08 eV, mostly from the basis.", "Spin–orbit coupling changes r²SCAN's gap by under 0.02 eV."]}, "run_times": {"this_property": ["G₀W₀@r²SCAN quasiparticle energies with their ground state, 4 runs (10 atoms): from 22 s (4 k-points, 705 bands, 100 eV screening cutoff) to 81 s (4 k-points, 1,440 bands, 165 eV screening cutoff) on 4 vCPUs (Intel Xeon), summing to 3.0 min.", "G₀W₀@r²SCAN quasiparticle energies with their ground state, 2 runs (10 atoms): 32 s (4×4×4 k-mesh, 705 bands, 100 eV screening cutoff) and 2.1 min (4 k-points, 2,800 bands, 260 eV screening cutoff) on 16 vCPUs (Intel Xeon).", "r²SCAN+rVV10 single point with band energies, 2 runs (10 atoms, 3×3×3 k-mesh): 6 s (bands at 7 k-points) and 9 s (bands at 2 k-points) on 4 vCPUs (Intel Xeon).", "r²SCAN single point, 2 runs (10 atoms): 6 s (3×3×3 k-mesh) and 13 s (5×5×5 k-mesh) on 4 vCPUs (AMD EPYC).", "r²SCAN single point with band energies, 3 runs (10 atoms, 3×3×3 k-mesh): from 8 s (bands at 12 k-points) to 15 s (bands at 37 k-points) on 4 vCPUs (AMD EPYC), summing to 34 s.", "r²SCAN+SOC single point with band energies (10 atoms, 3×3×3 k-mesh, with a search for the band edges over many further k-points): 18 s on 16 vCPUs (Intel Xeon).", "r²SCAN single point with band energies (10 atoms, 3×3×3 k-mesh, bands at 2 k-points): 8 s on 4 vCPUs (Intel Xeon).", "Together these used 65 vCPU-minutes."]}}